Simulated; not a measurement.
{"formula": "Y2Pd4InGe3", "space_group": "P-4m2", "property": "electric field gradients and quadrupole couplings", "method": {"name": "r²SCAN", "program": "our DFT code", "known_error": "In our tests on 74 crystals, 83 quadrupole couplings of various elements lay typically 10% from the measured ones, and within 25% four times in five, though small ones can be far off."}, "notes": ["The gradients are for atoms at rest. Vzz is the tensor's principal value of largest size. A coupling is the size of eQVzz/h, for the isotope's tabulated quadrupole moment Q (Stone, IAEA, INDC(NDS)-0833, 2021). A site's number counts its element's sites in the structure's order.", "Spin–orbit coupling is left out, which can move the gradients at and beside In. In our tests it moved some heavy elements' by next to nothing, and Bi's in Bi₂Se₃ by over half."], "caution": "Some of these results are doubtful; see the notes after them.", "structure": {"cell": {"a": 4.195, "c": 10.782}, "sites": [["Y", "2g", 0, 0.5, 0.2378], ["Pd", "1a", 0, 0, 0], ["Pd", "1b", 0.5, 0.5, 0], ["Pd", "2g", 0, 0.5, 0.649], ["In", "1c", 0.5, 0.5, 0.5], ["Ge", "1d", 0, 0, 0.5], ["Ge", "2g", 0, 0.5, 0.872]], "relaxed_in": "r²SCAN", "starting_structure": "a calculated one from the Alexandria database"}, "values": {"sites": {"Y": {"Vzz_1e21_V_per_m2": 2.93, "asymmetry": 0.68}, "Pd1": {"Vzz_1e21_V_per_m2": 1.43, "asymmetry": 0.0, "isotope": "105Pd", "quadrupole_coupling_size_MHz": 22.8, "highest_NQR_line_MHz": 6.84}, "Pd2": {"Vzz_1e21_V_per_m2": 1.54, "asymmetry": 0.0, "isotope": "105Pd", "quadrupole_coupling_size_MHz": 24.6, "highest_NQR_line_MHz": 7.38}, "Pd3": {"Vzz_1e21_V_per_m2": 2.19, "asymmetry": 0.83, "isotope": "105Pd", "quadrupole_coupling_size_MHz": 34.9, "highest_NQR_line_MHz": 9.48}, "In": {"Vzz_1e21_V_per_m2": -9.91, "asymmetry": 0.0, "Vzz_axis": "along c", "isotope": "115In", "quadrupole_coupling_size_MHz": 185, "highest_NQR_line_MHz": 30.8}, "Ge1": {"Vzz_1e21_V_per_m2": -2.78, "asymmetry": 0.0, "isotope": "73Ge", "quadrupole_coupling_size_MHz": 13.2, "highest_NQR_line_MHz": 2.2}, "Ge2": {"Vzz_1e21_V_per_m2": -1.56, "asymmetry": 0.4, "isotope": "73Ge", "quadrupole_coupling_size_MHz": 7.39, "highest_NQR_line_MHz": 1.22}}}, "ground_state": {"method": "r²SCAN", "program": "our DFT code", "energy_above_hull_meV_per_atom": 57, "magnetic_order": "none"}, "notes_on_the_results": {"notes": ["By Löwdin's projections, In's p orbital along the axis of Vzz holds 0.92 electrons, and the two across it 0.67 each on average. These counts move charge from anions to cations, so they compare only between sites with like neighbours, and to about 0.03 electron. In our tests such counts followed large changes of a gradient, but not always those of about 10%.", "The gradient at Pd1, Pd2 and Pd3 is what is left of large parts that cancel. In our repeats of gradients over 0.3 × 10²¹ V/m² that passed our other checks, our DFT code's and VASP's sizes differed by over a quarter at 3 of 36 sites of Pd and 12 of 55 of Pt.", "At Y, Pd1, Pd2, Pd3, Ge1 and Ge2, a coarser mesh of k-points may change the gradient by up to a quarter, or by 0.04 × 10²¹ V/m² where it is small.", "Where the asymmetry is near 1, Vzz's sign and axis say little."]}, "run_times": {"this_property": ["Our DFT code, r²SCAN single point with electric field gradients (10 atoms, 2,000 k-points): 57 s on 16 vCPUs (Intel Xeon).", "Our DFT code, r²SCAN single point with electric field gradients (10 atoms, 968 k-points): 57 s on 4 vCPUs (Intel Xeon).", "Our DFT code, r²SCAN single point (10 atoms, 432 k-points): 29 s on 4 vCPUs (AMD EPYC).", "Together these used 21 vCPU-minutes."]}}